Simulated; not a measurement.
{"formula": "Bi2O3", "space_group": "P2_1/c", "property": "point defect", "of": {"defect": "F on O's site", "site": ["O", "4e", 0.2163, 0.5614, 0.5748]}, "method": {"name": "r²SCAN supercell at one k-point, searched from several starting structures in PBEsol, corrected for its size, and set against HSE06's band edges", "program": "VASP 6.6.1, with our DFT code for the band edges and the permittivity, and pydefect 0.10.1 for the correction"}, "notes": ["Only the nearest neighbours are listed, so longer bonds may be left out. In such a compound of Bi, HSE06's gap may be too wide as well as too narrow, and the levels' depths err with it. The edges' error also passes into the formation energies of charged states, and of those with a shallow or localised carrier.", "The remaining notes are on the crystal's structure and ground state.", "With spin–orbit coupling a gap in r²SCAN is usually too narrow, so it needn't be nearer the real one than the gap without."], "caution": "Some of these results are doubtful; see the notes after them.", "values": {"host_band_gap_eV": 3.34, "stable_charges": [1], "further_charges_may_be_stable": true, "transition_levels": [], "formation_energy_with_fermi_level_at_valence_band_top_eV": {"+1": -1.69}, "formation_energy_with_fermi_level_in_mid_gap_eV": -0.02, "growth_for_these_energies": {"favours_the_defect": "most", "chemical_potentials_from_elements_at_0_K_eV": {"F": -3.71, "O": -2.12}, "in_equilibrium_with": ["elemental Bi", "solid BiOF from the Materials Project"]}}, "structure": {"cell": {"a": 9.309, "b": 7.342, "c": 10.114, "beta": 102.54}, "sites": [["Bi", "4e", 0.073, 0.1275, 0.1643], ["Bi", "4e", 0.2103, 0.5943, 0.0732], ["Bi", "4e", 0.2909, 0.1152, 0.9335], ["Bi", "4e", 0.4149, 0.5958, 0.8189], ["O", "4e", 0.0712, 0.1324, 0.825], ["O", "4e", 0.2163, 0.5614, 0.5748], ["O", "4e", 0.2217, 0.0466, 0.3434], ["O", "4e", 0.2683, 0.1966, 0.6136], ["O", "4e", 0.3068, 0.6419, 0.2838], ["O", "4e", 0.4187, 0.6481, 0.0304]], "relaxed_in": "r²SCAN", "starting_structure": "a calculated one from the Materials Project"}, "ground_state": {"method": "r²SCAN", "program": "our DFT code", "energy_above_hull_meV_per_atom": 10, "magnetic_order": "none"}, "notes_on_the_results": {"notes": ["Charges from +1 to −1 were calculated, in a supercell of 80 atoms whose images lie 11.9 Å apart. There, at one mean-value k-point, away from Γ, VASP relaxed 14 defect structures with PBEsol, and then, with r²SCAN, the best at each charge that the defect held. A relaxation stops, often at its first step in the second functional, once it is predicted to gain under 4 meV more in the first or 8 meV in the second, and that gain is counted. One that runs out of steps may have up to 50 meV left. The size correction (after Kumagai and Oba) uses a static permittivity of 22 to 86 by axis. Of three sites it is on the one that is lowest at a charge of +1, by 0.06 and 0.34 eV in PBEsol. Its other charges were started only there, and on another site its levels may differ. Of the six sites that O has, only three were calculated.", "Aligned by the mean electrostatic potential, HSE06's valence-band top lies 0.45 eV below r²SCAN's, and its conduction-band bottom 0.18 eV above r²SCAN's, whose gap is 2.71 eV with the supercell's settings. These values leave out spin–orbit coupling, which narrows the ground state's gap by 0.24 eV. Unless it is said below, a deep level stays put while those edges move, so its depth changes by that edge's shift.", "At a charge of +1, it has 3 Bi at 2.34 to 2.64 Å and 1 O at 2.70 Å, where O had 3 Bi at 2.15 to 2.53 Å and 1 O at 2.74 Å. At a charge of −1, it has 4 Bi at 2.37 to 2.84 Å and 3 O at 2.72 to 2.79 Å, where O had 3 Bi at 2.15 to 2.53 Å and 1 O at 2.82 Å, and lies 0.4 Å off the site, and one O atom has moved 0.9 Å off its site.", "The following capture's numbers are only for information, and aren't settled, since the energy of one of its two charges isn't. At a charge of −1 the defect can capture a hole from the valence-band top, which frees 2.67 eV. The atoms then move, by 13.2 amu^½ Å in mass-weighted distance, and give 1.37 eV to phonons, so the emission peaks at 1.30 eV. Of that relaxation, 0.25 eV is the correction for the cell's size, mostly for the ions' polarisation beyond it. The motion and its forces are only those within the cell. By the forces that set off that motion, the phonons' mean energy is 26 meV, and so the Huang–Rhys factor is 53. That makes the band 0.44 eV wide at half its height in the cold, and 0.65 eV at 300 K. The two states' parabolas cross 0.31 eV up, which is the classical barrier to capture without light. Any error in HSE06's gap passes into these energies. This capture is at the level (0/−1), 2.67 eV above the valence-band top and 0.66 eV below the conduction-band bottom. That isn't among the levels above, since the state at a charge of 0 misses being stable by 0.14 eV where it comes nearest. In that state, with one unpaired electron and 53% of the atoms' spin on one Bi, it has 3 Bi at 2.27 to 2.73 Å, where O had 3 Bi at 2.15 to 2.53 Å.", "At a charge of −1, but for the move of the conduction-band bottom to HSE06's, electrons are bound hardly more deeply than in the perfect crystal, if at all, and may lie on the host. So that charge isn't counted. Whether a charge more negative than +1 is stable isn't known, since that turns on an energy that this method can't give.", "These numbers aren't settled, and are only for information. With the Fermi level at the valence-band top, the formation energy came out at 1.27 eV at a charge of 0 and 3.94 eV at −1. Counted from the valence-band top, the runs put the level (+1/−1) at 2.81 eV.", "F₂ and O₂ are taken as no richer than at 1000 K and 1 bar, and all else is at 0 K. With the Fermi level less than 1.69 eV above the valence-band top its energy is below zero, so it would form until it had pushed the Fermi level back.", "The remaining notes are on the crystal's structure and ground state.", "The crystal lies 10 meV per atom above another structure of this formula, a measured one (COD 1526458) in space group P2_1/c too but with its atoms arranged differently.", "The ground state's band edges weren't searched for again with spin–orbit coupling, so its gap with that may be too wide.", "Without spin–orbit coupling, a wide gap in r²SCAN of an oxide of Bi is typically within about 10% of the measured edge of absorption."], "on_the_method": {"known_error": "Twenty donors' levels were 0.15 eV from measured ones on average, but the seven deeper than 0.1 eV were 0.4 off and the worst 1.4; formation energies were 0.5 eV off for Schottky and Frenkel pairs, nearly all in halides, and a like calculation of neutral oxygen vacancies was 0.8 eV off."}}, "run_times": {"this_property": ["Our DFT code, r²SCAN single point, 2 runs (40 atoms): 8 s (18 k-points) and 15 s (60 k-points) on 16 vCPUs (AMD EPYC).", "Our DFT code, HSE06 single point with band energies (40 atoms, 18 k-points, bands at 3 k-points): 5.5 min on 32 vCPUs (AMD EPYC).", "Our DFT code, r²SCAN single point with band energies (40 atoms, 36 k-points, bands at 4 k-points): 13 s on 16 vCPUs (AMD EPYC).", "Our DFT code, r²SCAN DFPT Γ-point phonons, permittivity and Born charges with their ground state (40 atoms, 24 k-points, further k-points of its own for the field's response): 4.1 min on 16 vCPUs (AMD EPYC).", "Our DFT code, r²SCAN DFPT Γ-point phonons with their ground state (40 atoms, 90 k-points): 15 min on 16 vCPUs (AMD EPYC).", "pydefect, finite-size charge corrections, 22 runs: 2 to 4 s each on 4 vCPUs (AMD EPYC), summing to 56 s.", "Its runs, timed or not, include those on the perfect crystal, and any on an element, but not those behind its hull of competing phases."]}}